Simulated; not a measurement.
{"formula": "Zr2Fe3Rh", "space_group": "P6_3/mmc", "property": "electric field gradients and quadrupole couplings", "method": {"name": "r²SCAN", "program": "dft", "known_error": "In our tests on 74 crystals, none a known magnet or with a U, 83 quadrupole couplings lay typically 10% from the measured ones, but small ones can be far off, and in four salts with nearly degenerate d orbitals Fe's Mössbauer splittings were mostly 1.6 to 3 times too large."}, "notes": ["The gradients are for atoms at rest. Vzz is the tensor's principal value of largest size. A coupling is the size of eQVzz/h, for the isotope's tabulated quadrupole moment Q (Stone, IAEA, INDC(NDS)-0833, 2021).", "The gradients are those of the magnetic state, whose order, uneven filling of the orbitals or slight distortion can give a site a gradient or an asymmetry that the structure's symmetry forbids. Where it makes a site's atoms differ, the largest is given. An NQR line leaves out the hyperfine field of that order, which would split it.", "The remaining notes are on the crystal's structure and ground state.", "r²SCAN puts the magnetic metals Cr, Fe and Co too low in energy beside many of their compounds, so one that has been made can seem unstable, most of all where that element is among its competing phases.", "r²SCAN can give a metal moments that are too large, or that the real one lacks, and can choose the wrong order."], "caution": "Some of these results are doubtful; see the notes after them.", "values": {"sites": {"Zr": {"Vzz_1e21_V_per_m2": -0.23, "asymmetry": 0.0, "Vzz_axis": "along c (towards a neighbouring Zr)", "isotope": "91Zr", "quadrupole_coupling_size_MHz": 0.96, "highest_NQR_line_MHz": 0.288}, "Fe": {"Vzz_1e21_V_per_m2": -3.27, "asymmetry": 0.37}, "Rh": {"Vzz_1e21_V_per_m2": -2.06, "asymmetry": 0.0}}}, "structure": {"cell": {"a": 4.996, "c": 8.451}, "sites": [["Zr", "4f", "1/3", "2/3", 0.064], ["Fe", "6h", 0.8278, 0.6556, 0.25], ["Rh", "2a", 0, 0, 0]], "relaxed_in": "r²SCAN", "starting_structure": "a calculated one from the Alexandria database"}, "ground_state": {"method": "r²SCAN", "program": "dft", "energy_above_hull_meV_per_atom": 71, "magnetic_order": "antiferromagnetic"}, "notes_on_the_results": {"notes": ["At Fe and Rh, a coarser mesh of k-points may change the gradient by up to a quarter, or by 0.04 × 10²¹ V/m² where it is small."]}, "run_times": {"this_property": ["r²SCAN single point with electric field gradients, 2 runs (12 atoms, spin-polarised): 71 s (600 k-points) and 97 s (1,352 k-points) on 16 vCPUs (Intel Xeon)."]}}